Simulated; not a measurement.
{"formula": "SrLuCuS3", "space_group": "Cmcm", "property": "Seebeck coefficient against doping and temperature", "of": {"carriers": "holes"}, "method": {"name": "Boltzmann equation at a constant relaxation time, on HSE06's bands with spin–orbit coupling", "program": "The DFT code and BoltzTraP2 26.3.1", "known_error": "In our only tests with gaps over 1 eV in r²SCAN, on three oxides and TiCoSb, whose gaps reach 2.2 eV, it fell short of all 14 measured coefficients, typically by a third. Our tests had bands that were fitted to HSE06's levels at fewer k-points. Our checks add no k-points between the lines that a note describes, so a value can occasionally be off by several times what they show, above all where many bands cross near an edge, as in a supercell."}, "notes": ["Each mass is that of one parabolic band with as many holes and the same conductivity or Seebeck coefficient.", "The values without an axis are for grains of all orientations side by side.", "While one sign of carrier conducts, the coefficient depends on how the relaxation time changes with energy, and not on its length. The second set of values has scattering in proportion to the density of states, which in doped crystals missed measurements by more, nearly always falling short, and sometimes had the wrong sign.", "The highest power factor is sought among the dopings of 10¹⁷ to 10²¹ per cm³ that give the coefficient the carriers' own sign, and leave the Fermi level within 0.5 eV of the gap.", "Doping only moves the Fermi level in the static crystal's bands, which is crude at 10²¹ per cm³. Phonon drag and polarons are left out, and whether the crystal can be so doped or so heated isn't calculated.", "The remaining notes are on the crystal's structure and ground state.", "r²SCAN puts Cu's and Ag's filled d levels too high, so such a compound's gap is typically 0.6 to 1.1 eV too narrow, and can close."], "structure": {"cell": {"a": 3.889, "b": 12.977, "c": 10.01}, "sites": [["Sr", "4c", 0, 0.2518, 0.25], ["Lu", "4a", 0, 0, 0], ["Cu", "4c", 0, 0.5283, 0.25], ["S", "4c", 0, 0.9256, 0.25], ["S", "8f", 0, 0.3653, 0.5648]], "relaxed_in": "r²SCAN", "starting_structure": "a measured one from the Crystallography Open Database"}, "values": {"net_doping_per_cm3": [1e+18, 1e+19, 1e+20, 1e+21], "seebeck_coefficient_microvolt_per_K": {"300 K": [534, 340, 167, 60], "600 K": [648, 450, 260, 108], "900 K": [710, 512, 317, 144]}, "seebeck_coefficient_with_scattering_by_density_of_states_microvolt_per_K": {"300 K": [443, 252, 105, 16], "600 K": [562, 366, 182, 48], "900 K": [628, 430, 238, 80]}, "seebeck_coefficient_by_axis_microvolt_per_K": {"a": {"300 K": [520, 328, 162, 60], "600 K": [643, 446, 258, 113], "900 K": [712, 514, 320, 151]}, "b": {"300 K": [533, 338, 164, 65], "600 K": [651, 454, 264, 115], "900 K": [717, 519, 325, 151]}, "c": {"300 K": [554, 358, 174, 57], "600 K": [651, 453, 260, 98], "900 K": [704, 506, 310, 131]}}, "conductivity_over_relaxation_time_1e18_per_ohm_m_s": {"300 K": [0.03, 0.29, 2.8, 23], "600 K": [0.026, 0.26, 2.5, 22], "900 K": [0.023, 0.23, 2.2, 20]}, "conductivity_over_relaxation_time_by_axis_1e18_per_ohm_m_s": {"a": {"300 K": [0.042, 0.42, 3.7, 29], "600 K": [0.035, 0.35, 3.3, 28], "900 K": [0.031, 0.3, 3.0, 26]}, "b": {"300 K": [0.016, 0.15, 1.5, 13], "600 K": [0.014, 0.14, 1.3, 12], "900 K": [0.012, 0.12, 1.2, 11]}, "c": {"300 K": [0.031, 0.31, 3.2, 27], "600 K": [0.029, 0.29, 2.9, 24], "900 K": [0.026, 0.26, 2.5, 21]}}, "fermi_level_below_the_valence_band_top_eV": {"300 K": [-0.09, -0.03, 0.05, 0.21], "600 K": [-0.25, -0.13, 0.0, 0.19], "900 K": [-0.43, -0.25, -0.07, 0.16]}, "conductivity_mass_in_electron_masses": {"300 K": [0.95, 0.96, 1.0, 1.2], "600 K": [1.1, 1.1, 1.1, 1.3], "900 K": [1.2, 1.2, 1.3, 1.4]}, "seebeck_mass_in_electron_masses": {"300 K": [1.4, 1.4, 1.5, 2.0], "600 K": [1.6, 1.7, 1.7, 2.0], "900 K": [1.8, 1.8, 1.8, 1.9]}, "highest_power_factor_over_relaxation_time_1e10_W_per_m_K2_s": {"300 K": 8.3, "600 K": 25, "900 K": 41}, "doping_at_that_power_factor_per_cm3": {"300 K": 2e+20, "600 K": 7e+20, "900 K": 9e+20}, "seebeck_coefficient_at_that_power_factor_microvolt_per_K": {"300 K": 122, "600 K": 126, "900 K": 151}, "gap_of_these_bands_eV": 2.26}, "ground_state": {"method": "r²SCAN", "program": "dft", "energy_above_hull_meV_per_atom": 0, "magnetic_order": "none"}, "notes_on_the_results": {"notes": ["HSE06's levels were calculated at every k-point. A rough fit to them, from r²SCAN's bands, served only to choose the first of those k-points.", "The bands have a gap of 2.26 eV, against a gap of 1.55 eV in r²SCAN with spin–orbit coupling.", "Within 0.3 eV of their top, the valence bands have maxima at Γ (one valley), at Γ (one valley, 0.03 eV lower) and at Γ (one valley, 0.18 eV lower).", "The sums count the calculated bands' states within 1.2 eV of the band edges, with BoltzTraP2's limit on the Fermi function's argument (fd._FD_XMAX) set to 60. For the second set, our script finds the mean squared velocity at each energy in bins of 0.005 meV, on up to eight randomly shifted k-meshes.", "BoltzTraP2 interpolated the bands from 747 k-points that symmetry leaves distinct, and misses further points near the edges by about 1 meV. The crystal's lattice planes lie up to 10.0 Å apart, so each k-point near a band edge was put on a line of 16 across the zone, at right angles to those planes. As a check, the sums were repeated with lines of half as many, and with a Fourier series that is smoother from one line to the next, each time with other random shifts. That changes the given tables of Seebeck coefficients and conductivities by 2% or less, with a coefficient's size taken as at least 86 μV/K and at most 500.", "The remaining notes are on the crystal's structure and ground state.", "An estimate puts this formula's other structure higher. It rests on a stored DFT result in the DFT code's r²SCAN+rVV10, shifted by a fit to the scale of the DFT code's r²SCAN. Only the shift depends on a structure that a learned potential relaxed."]}, "run_times": {"this_property": ["r²SCAN+SOC single point with band energies, 5 runs (12 atoms, 48 k-points): from 11 s (bands at 9 k-points) to 45 s (bands at 96 k-points) on 16 vCPUs, summing to 2.2 min.", "Gaussian-process model of a hybrid's correction to the bands, 4 runs: 1 to 2 s each on 4 vCPUs (AMD EPYC), summing to 5 s.", "HSE06+SOC single point with band energies, 4 runs (12 atoms, 20 k-points, light settings): from 72 s to 2.1 min (both of those: bands at 12 k-points) on 16 vCPUs, summing to 6.1 min.", "HSE06+SOC single point with band energies, 10 runs (12 atoms, 20 k-points, light settings): from 13 min to 29 min (both of those: bands at 83 k-points) on 16 vCPUs (Intel Xeon), summing to 3.6 h.", "BoltzTraP2, band interpolation and Boltzmann transport, 3 runs (12 atoms, 9 bands): from 15 s (395 irreducible k-points) to 20 s (747 irreducible k-points) on 4 vCPUs (Intel Xeon), summing to 53 s.", "BoltzTraP2, band interpolation and search for valleys (12 atoms, 9 bands, 166 irreducible k-points): 3 s on 4 vCPUs (Intel Xeon).", "Together these used 59 vCPU-hours."]}}